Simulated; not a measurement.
{"formula": "CsK2Yb(PO4)2", "space_group": "P-3m1", "property": "shifts of the vibrations at Γ with pressure", "method": {"name": "harmonic modes at Γ, from force constants by displacements in r²SCAN, in cells with 2% less and more volume, with the shape and atoms relaxed, in the same magnetic order", "program": "The DFT code, with our own scripts for the modes and their slopes", "known_error": "We haven't tested a magnet's slopes against measurement, but in 14 insulators without moments, half of 62 measured slopes, all under 10 cm⁻¹ per GPa, were met within 0.4."}, "notes": ["A Grüneisen parameter is −d ln ν/d ln V, and a slope is that times the frequency over the bulk modulus, both at zero pressure and 0 K.", "In our tests, two codes' Grüneisen parameters differed by up to 0.15 for lines above 170 cm⁻¹, and mostly by up to 0.4 for those from 90 to 150, and none under 90 was compared. For a line near 90 cm⁻¹ that pressure softens fast, they were −5.9 and −4.4.", "Polar modes are taken at their transverse frequencies.", "The values leave out spin–orbit coupling.", "The remaining notes are on the crystal's structure and ground state.", "r²SCAN binds trivalent Yb too weakly, by about 0.6 eV for each Yb atom beyond its usual error, and divalent YbCl₂ by 0.4, in our tests against measurement. It also puts Yb's filled 4f levels too high, which narrows the gap of a compound of divalent Yb or closes it.", "Beside the open 4f shell of trivalent Ce, Eu or Yb, the gap in r²SCAN usually opens at the 4f levels, and was 4 to 8 times too narrow in our tests on five oxides.", "With spin–orbit coupling a gap in r²SCAN is usually too narrow, so it needn't be nearer the real one than the gap without.", "r²SCAN can choose the wrong magnetic order, or give one to a crystal that really has none."], "caution": "The crystal's structure or ground state is in some doubt; see the notes after the results.", "values": {"highest_mode_slope_cm-1_per_GPa": 10.2, "highest_mode_gruneisen_parameter": 0.51, "least_gruneisen_parameter_of_modes_from_50_cm-1": 0.16, "modes": [{"frequency_cm-1": 59, "symmetry": "Eg", "allowed_in": "Raman", "gruneisen_parameter": 3.2, "slope_cm-1_per_GPa": 3.3, "kinetic_energy_and_motion": "O 75%, K 20%; turns PO₄ groups"}, {"frequency_cm-1": 64, "symmetry": "Eu", "allowed_in": "infrared", "gruneisen_parameter": 2.7, "slope_cm-1_per_GPa": 3.1, "kinetic_energy_and_motion": "Cs 76%"}, {"frequency_cm-1": 96, "symmetry": "A2u", "allowed_in": "infrared", "gruneisen_parameter": 3.6, "slope_cm-1_per_GPa": 6.1, "kinetic_energy_and_motion": "Cs 60%, K 36%"}, {"frequency_cm-1": 103, "symmetry": "A1g", "allowed_in": "Raman", "gruneisen_parameter": 2.9, "slope_cm-1_per_GPa": 5.3, "kinetic_energy_and_motion": "K 99%"}, {"frequency_cm-1": 103, "symmetry": "A2g", "allowed_in": "neither Raman nor infrared", "gruneisen_parameter": 1.9, "slope_cm-1_per_GPa": 3.5, "kinetic_energy_and_motion": "O 100%; turns PO₄ groups"}, {"frequency_cm-1": 107, "symmetry": "A2u", "allowed_in": "infrared", "gruneisen_parameter": 4.5, "slope_cm-1_per_GPa": 8.4, "kinetic_energy_and_motion": "K 50%, Cs 17%"}, {"frequency_cm-1": 136, "symmetry": "Eu", "allowed_in": "infrared", "gruneisen_parameter": 0.9, "slope_cm-1_per_GPa": 2.2, "kinetic_energy_and_motion": "O 82%, K 17%; turns PO₄ groups"}, {"frequency_cm-1": 149, "symmetry": "Eg", "allowed_in": "Raman", "gruneisen_parameter": 2.1, "slope_cm-1_per_GPa": 5.3, "kinetic_energy_and_motion": "K 76%, O 24%"}, {"frequency_cm-1": 150, "symmetry": "Eu", "allowed_in": "infrared", "gruneisen_parameter": 2.2, "slope_cm-1_per_GPa": 5.7, "kinetic_energy_and_motion": "K 66%, O 18%"}, {"frequency_cm-1": 160, "symmetry": "A1u", "allowed_in": "neither Raman nor infrared", "gruneisen_parameter": 1.4, "slope_cm-1_per_GPa": 4.0, "kinetic_energy_and_motion": "O 100%; turns PO₄ groups"}, {"frequency_cm-1": 190, "symmetry": "Eg", "allowed_in": "Raman", "gruneisen_parameter": 1.78, "slope_cm-1_per_GPa": 5.9, "kinetic_energy_and_motion": "O 75%, P 20%; shifts PO₄ groups"}, {"frequency_cm-1": 193, "symmetry": "Eu", "allowed_in": "infrared", "gruneisen_parameter": 1.22, "slope_cm-1_per_GPa": 4.1, "kinetic_energy_and_motion": "O 48%, Yb 39%"}, {"frequency_cm-1": 210, "symmetry": "A2u", "allowed_in": "infrared", "gruneisen_parameter": 0.95, "slope_cm-1_per_GPa": 3.5, "kinetic_energy_and_motion": "Yb 54%, O 33%"}, {"frequency_cm-1": 219, "symmetry": "A1g", "allowed_in": "Raman", "gruneisen_parameter": 1.34, "slope_cm-1_per_GPa": 5.1, "kinetic_energy_and_motion": "O 63%, P 36%; shifts PO₄ groups"}, {"frequency_cm-1": 383, "symmetry": "Eu", "allowed_in": "infrared", "gruneisen_parameter": 0.22, "slope_cm-1_per_GPa": 1.4, "kinetic_energy_and_motion": "O 100%; bends PO₄ groups"}, {"frequency_cm-1": 409, "symmetry": "Eg", "allowed_in": "Raman", "gruneisen_parameter": 0.3, "slope_cm-1_per_GPa": 2.1, "kinetic_energy_and_motion": "O 100%; bends PO₄ groups"}, {"frequency_cm-1": 528, "symmetry": "A2u", "allowed_in": "infrared", "gruneisen_parameter": 0.16, "slope_cm-1_per_GPa": 1.5, "kinetic_energy_and_motion": "O 73%, P 27%; bends PO₄ groups"}, {"frequency_cm-1": 552, "symmetry": "A1g", "allowed_in": "Raman", "gruneisen_parameter": 0.26, "slope_cm-1_per_GPa": 2.5, "kinetic_energy_and_motion": "O 79%, P 20%; bends PO₄ groups"}, {"frequency_cm-1": 573, "symmetry": "Eu", "allowed_in": "infrared", "gruneisen_parameter": 0.19, "slope_cm-1_per_GPa": 1.9, "kinetic_energy_and_motion": "O 64%, P 35%; bends PO₄ groups"}, {"frequency_cm-1": 576, "symmetry": "Eg", "allowed_in": "Raman", "gruneisen_parameter": 0.18, "slope_cm-1_per_GPa": 1.9, "kinetic_energy_and_motion": "O 65%, P 35%; bends PO₄ groups"}, {"frequency_cm-1": 971, "symmetry": "Eg", "allowed_in": "Raman", "gruneisen_parameter": 0.29, "slope_cm-1_per_GPa": 5.0, "kinetic_energy_and_motion": "O 61%, P 39%; stretches P–O antisymmetrically"}, {"frequency_cm-1": 971, "symmetry": "Eu", "allowed_in": "infrared", "gruneisen_parameter": 0.28, "slope_cm-1_per_GPa": 4.8, "kinetic_energy_and_motion": "O 60%, P 40%; stretches P–O antisymmetrically"}, {"frequency_cm-1": 973, "symmetry": "A2u", "allowed_in": "infrared", "gruneisen_parameter": 0.37, "slope_cm-1_per_GPa": 6.3, "kinetic_energy_and_motion": "O 97%; stretches P–O symmetrically"}, {"frequency_cm-1": 993, "symmetry": "A1g", "allowed_in": "Raman", "gruneisen_parameter": 0.41, "slope_cm-1_per_GPa": 7.1, "kinetic_energy_and_motion": "O 100%; stretches P–O symmetrically"}, {"frequency_cm-1": 1100, "symmetry": "A2u", "allowed_in": "infrared", "gruneisen_parameter": 0.56, "slope_cm-1_per_GPa": 10.9, "kinetic_energy_and_motion": "O 60%, P 40%; stretches P–O antisymmetrically"}, {"frequency_cm-1": 1149, "symmetry": "A1g", "allowed_in": "Raman", "gruneisen_parameter": 0.51, "slope_cm-1_per_GPa": 10.2, "kinetic_energy_and_motion": "O 57%, P 43%; stretches P–O antisymmetrically"}], "bulk_modulus_GPa": 57, "percent_change_of_axes_for_1_percent_of_volume": {"a": 0.13, "c": 0.74}}, "structure": {"cell": {"a": 5.64, "c": 7.903}, "sites": [["Cs", "1a", 0, 0, 0], ["K", "2d", "1/3", "2/3", 0.2579], ["Yb", "1b", 0, 0, 0.5], ["P", "2d", "1/3", "2/3", 0.7296], ["O", "2d", "1/3", "2/3", 0.9209], ["O", "6i", 0.1845, 0.8155, 0.6607]], "relaxed_in": "r²SCAN", "starting_structure": "a measured one from the Crystallography Open Database"}, "ground_state": {"method": "r²SCAN", "program": "dft", "energy_above_hull_meV_per_atom": 0, "magnetic_order": "ferromagnetic", "kind_of_order_is_decided_in_this_method": false}, "notes_on_the_results": {"notes": ["A separate calculation of its harmonic spectrum, by frozen waves, found no imaginary mode at its own wavevectors.", "The remaining notes are on the crystal's structure and ground state.", "The magnetic order is undecided, since the lowest states are too close to rank with confidence.", "The gap depends on the order: in r²SCAN and on the same k-points, another state, with opposed spins and no net moment, has a gap that is 0.07 eV wider."]}, "run_times": {"this_property": ["r²SCAN relaxation in a fixed cell, 5 runs (14 atoms, 240 k-points, spin-polarised): from 33 s (3 steps) to 82 s (6 steps) on 16 vCPUs (AMD EPYC), summing to 4.9 min.", "r²SCAN finite-difference Γ-point phonons with their ground state, 4 runs (14 atoms, spin-polarised): from 6.2 min (144 k-points) to 18 min (525 k-points) on 16 vCPUs, summing to 45 min.", "Together these used 13 vCPU-hours."]}}